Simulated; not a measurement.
{"formula": "Cs4CdF6", "space_group": "R-3c", "property": "spin–orbit splittings at the band edges", "method": {"name": "r²SCAN with spin–orbit coupling", "program": "dft", "known_error": "In our tests on 11 semiconductors with no atom heavier than tellurium, r²SCAN's split-off energies were typically 5% under the measured ones (in Carrier and Wei, arXiv:cond-mat/0403409), while its gaps are usually too narrow, and its spin splittings have had only one test against measurement (Sakano et al., arXiv:1205.3005)."}, "notes": ["The bands, and so the gap, were made self-consistent with spin–orbit coupling, with no atom moved.", "The crystal has an inversion, which with time reversal keeps every level twofold, so no band's spins are split.", "The remaining notes are on the crystal's structure and ground state.", "The gap of a halide in r²SCAN is typically 25 to 35% too narrow, by our tests."], "structure": {"cell": {"a": 11.187, "c": 14.222}, "sites": [["Cs", "6a", 0, 0, 0.25], ["Cs", "18e", 0.3638, 0, 0.25], ["Cd", "6b", 0, 0, 0], ["F", "36f", 0.0192, 0.1733, 0.408]], "relaxed_in": "r²SCAN", "starting_structure": "a calculated one from the Alexandria database"}, "values": {"r²SCAN_gap_without_the_coupling_eV": 5.54, "r²SCAN_gap_with_the_coupling_eV": 5.53, "valence_top_at": "Γ", "conduction_bottom_at": "Γ", "valence_spin_splitting_meV": 0, "valence_spin_splitting_coefficient_α_eV_Å": 0, "conduction_spin_splitting_meV": 0, "conduction_spin_splitting_coefficient_α_eV_Å": 0}, "ground_state": {"method": "r²SCAN", "program": "dft", "energy_above_hull_meV_per_atom": 10, "magnetic_order": "none"}, "notes_on_the_results": {"notes": ["Without the coupling, neither edge is a threefold level that lies clear of the other bands, so no split-off energy is given."]}, "run_times": {"this_property": ["r²SCAN+SOC single point with band energies (22 atoms, 3×3×3 k-mesh, with a search for the band edges over many further k-points): 27 s on 16 vCPUs (Intel Xeon)."]}}